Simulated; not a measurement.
{"formula": "ScVO2(SeO3)2", "space_group": "P2_1/c", "property": "point defect", "of": {"defect": "V on Sc's site"}, "method": {"name": "r²SCAN supercell at one k-point, searched from several starting structures in PBEsol, relaxed in VASP, given its energies by single points in our DFT code, corrected for its size, and set against HSE06's band edges", "program": "VASP 6.6.1 for the supercells' structures, with our DFT code for their energies, our DFT code for the band edges and the permittivity, and pydefect 0.10.1 for the correction", "known_error": "This sort of defect wasn't checked systematically, but donors' levels deeper than 0.1 eV were 0.4 eV from measured ones on average, and anion vacancies' 0.6 eV; formation energies were 0.5 eV off for Schottky and Frenkel pairs, nearly all in halides, and a like calculation of neutral oxygen vacancies was 0.8 eV off. All those tests but the oxygen vacancies' had VASP's energies for the supercells, and not our DFT code's. The cells weren't relaxed again in our DFT code, which would usually change the energies only slightly. A capture's relaxation and emission peak are more sensitive to that."}, "notes": ["Charges from +2 to −2 were calculated, in a supercell of 96 atoms whose images lie 9.2 Å apart. There, at one mean-value k-point, away from Γ, VASP relaxed 26 defect structures with PBEsol, and then, with r²SCAN, the best at each charge that the defect held. A relaxation stops, often at its first step in the second functional, once it is predicted to gain under 4 meV more in the first or 8 meV in the second, and that gain is counted. One that runs out of steps may have up to 50 meV left. The size correction (after Kumagai and Oba) uses a static permittivity of 7.0 to 10.4 by axis.", "Where V has a partly filled d or f shell, its levels are less sure, since r²SCAN misplaces such a shell.", "The remaining notes are on the crystal's structure and ground state.", "A real form can lie above another if it is made at high pressure or temperature. DFT can also misrank two forms, as r²SCAN puts rutile above anatase, and hcp Co above bcc.", "In our tests on thirteen oxides of pentavalent V, the gap in r²SCAN was from 13% narrower than the measured one to 30% wider, and more often wider."], "caution": "Some of these results are doubtful; see the notes after them.", "values": {"host_band_gap_eV": 3.96, "stable_charges": [2, 1, 0, -1], "transition_levels": [{"charges": "+2/+1", "above_valence_band_eV": 0.95, "below_conduction_band_eV": 3.01}, {"charges": "+1/0", "above_valence_band_eV": 1.88, "below_conduction_band_eV": 2.08}, {"charges": "0/-1", "above_valence_band_eV": 3.13, "below_conduction_band_eV": 0.82}], "formation_energy_with_fermi_level_at_valence_band_top_eV": {"+2": -1.81, "+1": -0.86, "0": 1.02, "-1": 4.15}, "formation_energy_with_fermi_level_in_mid_gap_eV": 1.02, "growth_for_these_energies": {"favours_the_defect": "most", "chemical_potentials_from_elements_at_0_K_eV": {"V": -5.87, "Sc": -8.56}, "in_equilibrium_with": ["elemental Se", "solid ScV₃O₉ from Alexandria", "solid V₂O₃(SeO₃)₂ from the Materials Project"]}, "opposite_growth": {"chemical_potentials_from_elements_at_0_K_eV": {"V": -5.92, "Sc": -8.54}, "in_equilibrium_with": ["O₂ gas at 1000 K and 1 bar", "solid Sc₂(SeO₃)₃ from the Materials Project", "solid ScV₃O₉ from Alexandria"], "adds_to_formation_energy_eV": 0.07}, "unpaired_electrons": {"+2": 0, "+1": 1, "0": 2, "-1": 3}, "capture_of_a_carrier": {"charge_before": 1, "captures": "electron", "zero_phonon_line_eV": 2.08, "relaxation_energy_eV": 0.71, "mean_phonon_energy_meV": 76, "huang_rhys_factor": 9.4, "classical_barrier_to_nonradiative_capture_eV": 0.66, "emission_peak_if_radiative_eV": 1.37, "emission_width_at_300_K_eV": 0.58}}, "structure": {"cell": {"a": 6.621, "b": 15.919, "c": 6.683, "beta": 92.87}, "sites": [["Sc", "4e", 0.0584, 0.1983, 0.3555], ["V", "4e", 0.3314, 0.0166, 0.3152], ["Se", "4e", 0.0417, 0.1049, 0.851], ["Se", "4e", 0.4338, 0.684, 0.9731], ["O", "4e", 0.0247, 0.1766, 0.0361], ["O", "4e", 0.07, 0.1818, 0.6776], ["O", "4e", 0.1205, 0.0688, 0.3676], ["O", "4e", 0.2088, 0.5809, 0.6926], ["O", "4e", 0.2511, 0.6836, 0.1374], ["O", "4e", 0.37, 0.2177, 0.3828], ["O", "4e", 0.4242, 0.0618, 0.1301], ["O", "4e", 0.4956, 0.5723, 0.9694]], "relaxed_in": "r²SCAN", "starting_structure": "a measured one from the Crystallography Open Database"}, "ground_state": {"method": "r²SCAN", "program": "our DFT code", "energy_above_hull_meV_per_atom": 7, "magnetic_order": "none"}, "notes_on_the_results": {"notes": ["Aligned by the mean electrostatic potential, HSE06's valence-band top lies 0.57 eV below r²SCAN's, and its conduction-band bottom 0.64 eV above r²SCAN's, whose gap is 2.75 eV with the supercell's settings. Unless it is said below, a deep level stays put while those edges move, so its depth changes by that edge's shift.", "The formation energies and levels are from single points in our DFT code with r²SCAN, at the same k-point, on the structures that VASP relaxed: the perfect cell's and the defect's at charges of +2, +1, 0, −1 and −2. The elements' energies are our DFT code's too, as the chemical potentials are. The structures, the spins, the orbitals that decide which states count and the relaxation that follows a capture are VASP's. So are r²SCAN's own gap and band edges above, and the energy by which the perfect crystal traps a carrier, which therefore compares only roughly with the energies here.", "At a charge of +2, it has 7 O at 1.77 to 2.25 Å, where Sc had 7 O at 2.07 to 2.34 Å. At a charge of +1, with one unpaired electron and 78% of the atoms' spin on one V, it has 6 O at 1.82 to 2.11 Å, where Sc had 7 O at 2.07 to 2.34 Å (of which 1 O is now 3.00 Å away). At a charge of 0, with two unpaired electrons and 68% of the atoms' spin on one V, it has 6 O at 1.80 to 2.17 Å, where Sc had 7 O at 2.07 to 2.34 Å (of which 1 O is now 2.98 Å away), and lies 0.3 Å off the site. At a charge of −1, with three unpaired electrons and 84% of the atoms' spin on two V, it has 6 O at 1.82 to 2.22 Å, where Sc had 7 O at 2.07 to 2.34 Å (of which 1 O is now 3.04 Å away), and lies 0.3 Å off the site.", "At a charge of +1 the defect can capture an electron from the conduction-band bottom, which frees 2.08 eV. The atoms then move, by 1.7 amu^½ Å in mass-weighted distance, and give 0.71 eV to phonons, so the emission peaks at 1.37 eV. Of that relaxation, 0.21 eV is the correction for the cell's size, mostly for the ions' polarisation beyond it. The motion and its forces are only those within the cell. By the forces that set off that motion, the phonons' mean energy is 76 meV, and so the Huang–Rhys factor is 9.4. That makes the band 0.55 eV wide at half its height in the cold, and 0.58 eV at 300 K. The two states' parabolas cross 0.66 eV up, which is the classical barrier to capture without light. Any error in HSE06's gap passes into these energies. Stiff modes rule the phonons' mean energy, so the Huang–Rhys factor is a lower bound. This isn't the light of a transition within V's own d or f shells, which wasn't calculated. The electron is taken from its band's edge, though by this method it first traps itself in this crystal, by 0.82 eV, which would lower the zero-phonon line by as much. In our tests in GaN, this method's emission peaks were 0.15 to 0.9 eV too low.", "With the Fermi level at the valence-band top, the formation energy is 10.30 eV at a charge of −2. By these runs that charge is never stable, and in a larger cell the defect may not keep it.", "O₂ is taken as no richer than at 1000 K and 1 bar, and all else is at 0 K. With the Fermi level less than 0.91 eV above the valence-band top its energy is below zero, so it would form until it had pushed the Fermi level back.", "By this method, the last electron at a charge of −1 is bound hardly more deeply, if at all, than one that traps itself in the perfect crystal, which gains 0.82 eV with its self-interaction avoided. So it may belong or pass to the host, and that charge may not be stable. Only the nearest neighbours are listed, so longer bonds may be left out. In such a compound of V, HSE06's gap may be too wide as well as too narrow, and the levels' depths err with it. The edges' error also passes into the formation energies of charged states, and of those with a shallow or localised carrier.", "The remaining notes are on the crystal's structure and ground state.", "The crystal lies 7 meV per atom above another structure of this formula, a measured one (COD 4336278) in space group P2_1/c too but with its atoms arranged differently."]}, "run_times": {"this_property": ["Our DFT code, r²SCAN single point (48 atoms, 16 k-points): 14 s on 16 vCPUs (AMD EPYC).", "Our DFT code, HSE06 single point with band energies (48 atoms, 16 k-points, bands at 1 k-point): 7.8 min on 32 vCPUs (AMD EPYC).", "Our DFT code, r²SCAN single point with band energies (48 atoms, 30 k-points, bands at 4 k-points): 20 s on 16 vCPUs (AMD EPYC).", "Our DFT code, r²SCAN DFPT Γ-point phonons, permittivity and Born charges with their ground state (48 atoms, 24 k-points, further k-points of its own for the field's response): 5.2 min on 16 vCPUs (AMD EPYC).", "pydefect, finite-size charge corrections, 25 runs: 2 to 3 s each on 4 vCPUs, summing to 67 s.", "Our DFT code, r²SCAN single point, 6 runs (96 atoms, 1 k-point): from 84 s to 7.0 min (spin-polarised) on 4 vCPUs (Intel Xeon), summing to 23 min.", "Its runs, timed or not, include those on the perfect crystal, and any on an element, but not those behind its hull of competing phases."]}}